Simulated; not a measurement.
{"formula": "Pd7Ge2Bi", "space_group": "I4/mmm", "property": "optical response and colour of a metal", "method": {"name": "r²SCAN", "program": "dft", "known_error": "In our tests on 21 metals, its reflectance near 633 nm missed the measured one by 4 percentage points in the median, but by 19 to 28 in copper, TiN and AuAl₂, and in an earlier test by 38 in VN."}, "notes": ["The spectrum is that of independent particles, without local fields or spin–orbit coupling. The free electrons' damping isn't calculated, but taken as 0.1 eV. The transitions between bands are smeared by 0.1 eV, and their lifetimes, which would smooth peaks and dips, are left out.", "A reflectance is a flat surface's at normal incidence, and the colour is that of its mirror reflection in daylight. They and ε are means over polarisations. The film is free-standing and has that mean ε, and the sunlight is AM1.5G. The sphere is far smaller than the wavelength, and a value for a range is a mean over photon energy.", "The lowest plasmon is taken as the first energy at which ε₁ rises through zero with an ε₂ under 2, or under 5 if that zero is sharp. The strongest peak of energy loss can lie far higher. Over 8 eV ε₁ often grazes zero, so the plasmon can be many eV wide, and another zero could have counted. Its energy hasn't been tested against measurement."], "structure": {"cell": {"a": 4.049, "c": 20.405}, "sites": [["Pd", "2a", 0, 0, 0], ["Pd", "4d", 0, 0.5, 0.25], ["Pd", "8g", 0, 0.5, 0.1055], ["Ge", "4e", 0, 0, 0.1758], ["Bi", "2b", 0, 0, 0.5]], "relaxed_in": "r²SCAN", "starting_structure": "a calculated one from the Alexandria database"}, "values": {"unscreened_plasma_energy_of_free_electrons_eV": 4.74, "least_unscreened_plasma_energy_over_polarisations_eV": 4.28, "polarisation_of_plasmon_and_onset": "across c", "lowest_plasmon_eV": 13.27, "interband_onset_eV": null, "reflectance_percent": {"450 nm": 52, "550 nm": 59, "633 nm": 60, "650 nm": 60}, "permittivity_at_633_nm": {"ε1": -5.0, "ε2": 20}, "interband_ε2": {"0.5 eV": 45, "0.75 eV": 40, "1 eV": 38, "1.25 eV": 31, "1.5 eV": 26, "2 eV": 20, "3 eV": 11, "5 eV": 7.1}, "plasmonic_quality_−ε1/ε2_at_633_nm": 0.25, "colour_CIELAB": {"L*": 81, "a*": -1, "b*": 6, "C*": 6}, "sunlight_absorbed_by_an_opaque_piece_percent": 38, "daylight_through_a_10_nm_film_percent": 24, "width_of_hyperbolic_range_eV": 0.0, "absorption_of_a_small_sphere_in_water_um2_per_um3": {"400 to 700 nm": 18, "700 to 1350 nm": 5.0}, "mean_interband_ε2_from_800_to_2500_nm": 35}, "ground_state": {"method": "r²SCAN", "program": "dft", "energy_above_hull_meV_per_atom": 21, "magnetic_order": "none"}, "notes_on_the_results": {"notes": ["The free electrons' plasma energy is 4.74 eV (5.0 across c and 4.3 along c). The plasmon is given for light polarised across c, where the crystal conducts best. That polarisation's ε₁ first rises through zero at 7.58 eV, but with an ε₂ of 3.6 that is too damped to count as a plasmon. With such a loss a zero counts only if its width is under a fifth of its energy, and this one's width is more than that energy. The lowest zero that is sharp, or has little loss, is the plasmon at 13.27 eV.", "For light polarised across c, the ε₂ of the transitions between bands is already over 1 at 0.3 eV, the lowest energy that is looked at, so no onset is given. A clear window, in which it stays under 1 just above the plasmon, is looked for only where the plasmon lies under 5 eV.", "At 633 nm, depending on the polarisation, it reflects 58% across c and 63% along c, a contrast of 5 points.", "The absorption of a small sphere of it in water has no strong, clear peak between 0.5 and 5 eV, but rises to 63 μm² per μm³ by 5 eV. The sphere's plasmon needs ε₁ near −3.5 and a small ε₂.", "From 4.70 eV to 5.22 eV, ε₁ is negative for one polarisation and positive for another, and that is the widest of several such stretches. But to count as hyperbolic it has to be larger in size than ε₂ in both, and no such range is 0.05 eV wide. Within that stretch it comes nearest at 4.88 eV, where ε is −0.90 + 6.8i across c and 0.71 + 6.9i along c."]}, "run_times": {"this_property": ["r²SCAN single point with independent-particle optics (10 atoms, 512 k-points, 172 bands, k·p interpolation between the k-points): 86 s on 4 vCPUs (AMD EPYC)."]}}